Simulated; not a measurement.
{"what": "The least recoil energy that knocks S off a surface, as in sputtering and in the ion step of plasma atomic layer etching", "surface": "bare Cu(110), then modified (added S: 6 in the cell, or 8.4 per nm²)", "kick": "It's given to the S atom, along the outward normal.", "series": "Other records change the material, its ending, the modifier, its coverage, the kicked atoms or the angle.", "method": "Born–Oppenheimer molecular dynamics in plane-wave PAW DFT, with r²SCAN in VASP, a cutoff of 400 eV and no dipole correction. It has a shifted 2×2 mesh, Gaussian smearing of 0.2 eV, whose free energy it follows, and the PAW files Cu and S.", "search": "The kicked atoms are given one common velocity, and the rest start still, at 0 K. Velocity Verlet moves them on VASP's forces, with no thermostat and a time step that keeps each move under about 0.1 Å. As bonds stretch, the electrons are solved again from spin-polarised starts, and a lower state is taken. A trial near the threshold then goes back to about where that state became the lower. The energy that it still gains is added to the outward motion of the kicked atoms and their ligands. A trial ends once the leading atom has turned back, or has come clear, with whatever it carries, by 2.5 Å more than the covalent radii's sum and at least 4 Å, or by 0.8 Å less once it's over the whole slab and pulled by under 0.2 eV/Å. One that does neither in 1.6 ps or 700 steps, or that nears the slab's next image, counts as not leaving. One that is clear counts as leaving if it has energy to spare. That is its kinetic energy along the normal, less the binding that remains and the numerical drift of the total energy, of which a hot molecule, or one with atoms that weren't kicked, is charged only its rise's share. The binding comes from the slab and the fragment calculated apart, each neutral and as it stands. Kicks are tried until one that takes it off and one that doesn't lie within 6%. That assumes that a stronger kick never does less, which can fail where the atom runs into others or can take them with it. Where that seemed likely, a weaker kick was tried too.", "limits": "This is one site and one direction, and counts only the first flight. What leaves is taken to be neutral, and the electrons stay in their lowest state that was found. Their total spin is free to change, which a real flight may be too quick for, and would then cost more. There are no vibrations, which would spread the threshold, and no spin–orbit coupling, which would lower it for a heavy open-shell atom. It isn't the ion energy at which sputtering begins, since an ion passes on only part of its energy, and that has to be turned outwards.", "check_against_measurements": "Three thresholds in r²SCAN were checked against electron-beam damage. A threshold's largest part is the energy to free an atom, which was checked by 24 elements' cohesive energies, without zero-point or spin–orbit terms. In r²SCAN those are a mean of 0.36 eV (6%) off, and the differences between elements 0.51 eV (25%), of which 94% have the right sign. The three thresholds meet the marks that were set beforehand, but those differences miss theirs, of 20%, so a comparison between elemental solids is rough. Its bonds to other elements weren't checked.", "slab": "Cu₆₄S₆, over 72 Å². The slab was cut from the bulk crystal, with 8 atomic layers. The lowest 3 are held at the bulk's places. The modified layer is the lowest, in r²SCAN+rVV10 in our DFT code, of those that learned potentials proposed after 7,002 trial structures. A plasma leaves a layer that is less ordered, and often thicker. Its lattice is r²SCAN+rVV10's, from our DFT code. Its free atoms were relaxed in r²SCAN in VASP, to a largest force of 0.03 eV/Å.", "threshold_in_r²SCAN": {"eV": 6.13, "between_eV": [5.964, 6.292], "found": "as the middle of those two kicks, to within 2.7%", "the_S_leaves_just_above_it_as": "S", "ratio_to_the_frozen_removal_energy": 1.26}, "the_kicked_atoms": {"about": "In r²SCAN, before the kick. Bonds are judged by distance, up to 1.25 times the covalent radii's sum, but none is counted between a compound's cations, and only one for an H on a non-metal. Bader's charges scatter by about 0.1 e between like atoms.", "kicked_mass_Da": 32.1, "depth_of_the_S_under_the_highest_atom_Å": 0.0, "bonds_to_the_rest_Å": {"S–Cu": [2.19, 2.19, 2.2, 2.5]}, "Bader_charges_e": {"the_kicked_S": -0.64, "mean_of_the_atoms_that_hold_it": {"Cu": 0.37}}}, "frozen_removal_energy": {"about": "The energy to take the kicked atoms far away with every atom frozen, theirs and the slab's, as single points on the r²SCAN structure. The slab and the free atoms are each neutral, and each the lowest that a few starting spins led to. The other methods start from r²SCAN's electronic states, and only rVV10 has long-range dispersion. Nothing relaxes, so it's more than a desorption energy.", "eV": {"r²SCAN": 4.87, "r²SCAN+rVV10": 5.06, "PBEsol": 5.33, "RPBE": 4.09}, "the_methods": "agree that it costs energy", "spread_eV": 1.25, "spread_%_of_r²SCAN's": 25.6, "moments_in_r²SCAN_μB": {"free S": 2, "the slab that is left": 0.0}}, "trials_in_r²SCAN": [{"kick_eV": 5.964, "outcome": "the S turned back", "after_fs": 170, "steps_calculated": 59, "highest_rise_Å": 3.49, "gained_by_changes_of_spin_state_eV": 0.03, "drift_of_the_total_energy_%_of_the_kick": 0.6}, {"kick_eV": 6.292, "outcome": "S leaves", "after_fs": 142, "steps_calculated": 55, "highest_rise_Å": 4.16, "kinetic_energy_along_the_normal_eV": 0.25, "binding_that_remains_eV": 0.14, "spare_eV": 0.07, "gained_by_changes_of_spin_state_eV": 0.03, "drift_of_the_total_energy_%_of_the_kick": 0.5}, {"kick_eV": 7.112, "outcome": "S leaves", "after_fs": 98, "steps_calculated": 50, "highest_rise_Å": 4.13, "kinetic_energy_along_the_normal_eV": 1.42, "binding_that_remains_eV": 0.15, "spare_eV": 1.26, "gained_by_changes_of_spin_state_eV": 0.03, "drift_of_the_total_energy_%_of_the_kick": 0.2}], "the_slowest_flight_that_left": {"about": "In r²SCAN, after the kick of 6.292 eV. The rise, the kinetic energy and the pull are along the normal, for the centre of mass of the kicked atoms with any ligands that hung on them, less any that have broken away. Their moment is that within the PAW spheres, which hold only part of it.", "columns": ["fs", "rise_Å", "kinetic_energy_eV", "the_cell's_potential_energy_eV", "pull_back_eV_per_Å", "moment_μB"], "rows": [[8.74, 0.53, 5.68, 0.61, 1.92, 0.0], [18.4, 1.06, 4.46, 1.76, 2.55, 0.0], [27.53, 1.5, 3.37, 2.67, 2.35, 0.49], [40.1, 2.02, 2.41, 3.35, 1.73, 0.66], [54.72, 2.53, 1.57, 3.91, 1.48, 0.77], [75.26, 3.07, 0.88, 4.39, 1.02, 0.87], [96.49, 3.5, 0.52, 4.75, 0.68, 0.93], [133.91, 4.05, 0.27, 5.26, 0.25, 1.02]], "hardest_pull_eV_per_Å": 2.62, "at_a_rise_of_Å": 1.33, "as_S_comes_clear": {"angle_from_the_normal_deg": 49, "kinetic_energy_of_its_sideways_motion_eV": 0.33, "kinetic_energy_of_the_slab_eV": 0.44, "largest_move_of_an_atom_of_the_slab_Å": 0.88}}, "least_energy_of_a_particle_that_could_give_the_kick": {"about": "By the kinematics of one elastic head-on collision, from the r²SCAN threshold. They hold only for one direct hit from behind the atom, as by an electron that has crossed a thin foil, and aren't thresholds for a plasma's ions.", "an_ion_eV": {"He": 15.5, "Ne": 6.46, "Ar": 6.2, "Kr": 7.65, "Xe": 9.71}, "an_electron_keV": 82.8}, "tests_of_the_method": {"The frozen removal energy in r²SCAN on a Γ-centred 3×5 mesh": {"eV": 5.03, "difference_eV": 0.16, "difference_%": 3.3}}, "structure": {"about": "In Å, with atoms counted from 0.", "cell": [[10.07, 0.0, 0.0], [0.0, 7.121, 0.0], [0.0, 0.0, 24.8]], "symbols": ["Cu", "Cu", "Cu", "Cu", "Cu", "Cu", "Cu", "Cu", "Cu", "Cu", "Cu", "Cu", "Cu", "Cu", "Cu", "Cu", "Cu", "Cu", "Cu", "Cu", "Cu", "Cu", "Cu", "Cu", "Cu", "Cu", "Cu", "Cu", "Cu", "Cu", "Cu", "Cu", "Cu", "Cu", "Cu", "Cu", "Cu", "Cu", "Cu", "Cu", "Cu", "Cu", "Cu", "Cu", "S", "S", "S", "Cu", "Cu", "Cu", "Cu", "Cu", "Cu", "Cu", "Cu", "Cu", "Cu", "Cu", "Cu", "Cu", "Cu", "Cu", "Cu", "Cu", "Cu", "Cu", "Cu", "S", "S", "S"], "positions": [[1.259, 1.78, 2.0], [1.259, 5.34, 2.0], [3.776, 1.78, 2.0], [3.776, 5.34, 2.0], [6.294, 1.78, 2.0], [6.294, 5.34, 2.0], [8.811, 1.78, 2.0], [8.811, 5.34, 2.0], [2.518, 3.56, 3.259], [2.518, 0.0, 3.259], [5.035, 3.56, 3.259], [5.035, 0.0, 3.259], [7.552, 3.56, 3.259], [7.552, 0.0, 3.259], [0.0, 3.56, 3.259], [0.0, 0.0, 3.259], [3.776, 5.34, 4.518], [3.776, 1.78, 4.518], [6.294, 5.34, 4.518], [6.294, 1.78, 4.518], [8.811, 5.34, 4.518], [8.811, 1.78, 4.518], [1.259, 5.34, 4.518], [1.259, 1.78, 4.518], [5.042, 0.0, 5.808], [7.555, 0.0, 5.82], [-0.009, 0.0, 5.801], [2.515, 0.0, 5.804], [6.299, 1.78, 7.094], [8.811, 1.78, 7.125], [1.235, 1.78, 7.074], [3.796, 1.78, 7.075], [7.567, 3.56, 8.39], [-0.012, 3.56, 8.367], [2.507, 3.56, 8.286], [5.064, 3.56, 8.373], [8.831, 5.34, 9.727], [1.276, 5.34, 9.635], [3.786, 8.901, 9.632], [6.29, 5.34, 9.646], [0.153, 0.0, 11.024], [-2.888, 1.779, 12.672], [4.975, -3.56, 10.944], [7.481, 0.0, 10.959], [5.936, -3.56, 12.926], [-0.773, 1.78, 12.056], [2.574, 0.0, 10.69], [5.041, 3.56, 5.808], [7.556, 3.56, 5.82], [-0.01, 3.56, 5.801], [2.515, 3.56, 5.804], [6.299, 5.34, 7.093], [8.811, 5.34, 7.125], [1.235, 5.34, 7.074], [3.796, 5.34, 7.075], [7.566, 7.121, 8.39], [-0.012, 7.121, 8.367], [2.507, 7.121, 8.286], [5.064, 7.121, 8.373], [8.831, 8.9, 9.728], [1.276, 8.901, 9.635], [3.786, 12.461, 9.632], [6.29, 8.901, 9.646], [0.152, 3.56, 11.025], [-2.886, 5.341, 12.675], [4.974, 0.0, 10.942], [7.481, 3.561, 10.959], [5.932, -0.001, 12.924], [-0.773, 5.34, 12.056], [2.577, 3.561, 10.69]], "held_atoms": [0, 1, 2, 3, 4, 5, 6, 7, 8, 9, 10, 11, 12, 13, 14, 15, 16, 17, 18, 19, 20, 21, 22, 23], "kicked_atoms": [44], "direction_of_the_kick": [0, 0, 1], "moves_of_over_0.2_Å_by_the_end_of_the_trial_at_6.292_eV": {"Cu 41": [-0.53, 0.59, 0.39], "Cu 42": [0.23, 0.0, 0.19], "Cu 43": [0.04, 0.0, 0.24], "S 44": [1.64, 0.0, 4.16], "S 45": [-0.39, 0.07, -0.09], "Cu 64": [-0.54, -0.59, 0.39], "S 68": [-0.39, -0.07, -0.09], "S 69": [0.18, 0.0, 0.1]}}, "run_times": ["r²SCAN relaxation in VASP (70 atoms): 2,539 s on 32 vCPUs (AMD EPYC).", "single point in VASP (r²SCAN), 6 runs (69 to 70 atoms): 391 to 1,521 s each on 32 vCPUs (AMD EPYC, Intel Xeon).", "single points of a free atom or molecule in VASP, in several spin states (r²SCAN) (1 atoms): 117 s on 16 vCPUs (AMD EPYC).", "a leg of a r²SCAN trajectory in VASP, 11 runs (70 atoms): 2,114 to 6,607 s each on 32 vCPUs (AMD EPYC, Intel Xeon).", "single points in VASP (r²SCAN, r²SCAN+rVV10, PBEsol, RPBE), 2 runs (69 to 70 atoms): 431 to 543 s each on 32 vCPUs (Intel Xeon).", "single points of a free atom or molecule in VASP, in several spin states (r²SCAN, r²SCAN+rVV10, PBEsol, RPBE) (1 atoms): 101 s on 16 vCPUs (AMD EPYC).", "r²SCAN single point in VASP, with Bader's charges by critic2 (70 atoms): 359 s on 32 vCPUs (AMD EPYC)."]}